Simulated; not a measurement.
{"series": "Capture at the levels of Se_O in bixbyite In₂O₃", "what_changes": "the charge", "about": "These values are gathered from the members' own records, and the series may have further members that aren't given here. A pair of members is compared in the methods that have both. The methods disagree on it if two put it in opposite orders, each by more than any stated margin, and it's otherwise too close to tell if one is within that margin. Signs are counted likewise. A percentage is null where the mean size is within the margin. Agreement between methods doesn't show that they're right.", "quantities": [{"quantity": "the level above the valence band, in eV", "methods_and_checks": ["DFT, in supercells of 120 to 224 sites, with the screened hybrid HSE06, r²SCAN with 1/ε∞ of exact exchange (DD-r²SCAN), the middle-range hybrid HISS and plain r²SCAN. Each has its own band edges and its own curves, along the line between the two charges' minima. A small v is a vacancy. HSE06's levels passed their lab check, missing 55 measured ones, mostly in Si, Ge and GaN, by 0.13 eV on average (10% of the gap), while HISS's and r²SCAN's failed it. HSE06's differences within a host missed by 0.14 eV, nearly their own mean size, its only three in oxides were about 0.4 eV too shallow, and no gate oxide or silicon nitride was checked."], "members": [{"member": "(+6/+5)", "note": "+5 is never the stable charge. Its own record has further notes. In Se_O(+6), Se has left its site. In Se_O(+5), Se has left its site.", "HSE06": 1.05, "DD-r²SCAN": 1.42, "HISS": 1.61, "r²SCAN": 0.03}, {"member": "(+5/+4)", "note": "+5 is never the stable charge. Its own record has further notes. In Se_O(+5), Se has left its site. In Se_O(+4), Se has left its site. It's outside the gap in r²SCAN.", "HSE06": 0.14, "DD-r²SCAN": 0.57, "HISS": 0.55, "r²SCAN": -0.52}, {"member": "(+4/+3)", "note": "+3 is never the stable charge. Its own record has further notes. In Se_O(+4), Se has left its site. In Se_O(+3), Se has left its site.", "HSE06": 2.01, "DD-r²SCAN": 2.41, "HISS": 2.6, "r²SCAN": 1.09}, {"member": "(+2/+1)", "note": "+1 is never the stable charge.", "DD-r²SCAN": 2.39, "HISS": 2.59}, {"member": "(+1/0)", "note": "+1 is never the stable charge.", "HSE06": 1.37, "DD-r²SCAN": 1.8, "HISS": 1.74, "r²SCAN": 0.78}]}, {"quantity": "the mean of the two charges' relaxation energies, in eV", "methods_and_checks": ["DFT, in supercells of 120 to 224 sites, with the screened hybrid HSE06, r²SCAN with 1/ε∞ of exact exchange (DD-r²SCAN), the middle-range hybrid HISS and plain r²SCAN. Each has its own band edges and its own curves, along the line between the two charges' minima. A small v is a vacancy. These missed their lab check: 20 in HSE06, mostly in GaN, were too large by 0.17 eV on average (53% of their mean), as an offset and not a factor, though changes within a host were good to 28%."], "members": [{"member": "(+6/+5)", "note": "+5 is never the stable charge. Its own record has further notes. In Se_O(+6), Se has left its site. In Se_O(+5), Se has left its site. HSE06's, DD-r²SCAN's, HISS's and r²SCAN's rest on an extended curve. In r²SCAN the relaxation energy of Se_O(+6) is from a calculated point that the curves leave out, where the carrier has partly spread.", "HSE06": 2.23}, {"member": "(+5/+4)", "note": "+5 is never the stable charge. Its own record has further notes. In Se_O(+5), Se has left its site. In Se_O(+4), Se has left its site. r²SCAN's rests on an extended curve.", "HSE06": 0.95, "DD-r²SCAN": 1.01, "HISS": 1.09, "r²SCAN": 0.77}, {"member": "(+4/+3)", "note": "+3 is never the stable charge. Its own record has further notes. In Se_O(+4), Se has left its site. In Se_O(+3), Se has left its site. HSE06's, DD-r²SCAN's, HISS's and r²SCAN's rest on an extended curve.", "HSE06": 1.86, "DD-r²SCAN": 2.01, "HISS": 2.19, "r²SCAN": 1.6}, {"member": "(+2/+1)", "note": "+1 is never the stable charge. HSE06's, DD-r²SCAN's, HISS's and r²SCAN's rest on an extended curve.", "HSE06": 1.67, "DD-r²SCAN": 1.78, "HISS": 1.91, "r²SCAN": 1.42}, {"member": "(+1/0)", "note": "+1 is never the stable charge.", "HSE06": 1.08, "DD-r²SCAN": 1.16, "HISS": 1.27, "r²SCAN": 0.86}]}, {"quantity": "the classical barrier to capturing an electron, in eV, where the level is in the gap and the curves give one under 2.5", "methods_and_checks": ["DFT, in supercells of 120 to 224 sites, with the screened hybrid HSE06, r²SCAN with 1/ε∞ of exact exchange (DD-r²SCAN), the middle-range hybrid HISS and plain r²SCAN. Each has its own band edges and its own curves, along the line between the two charges' minima. A small v is a vacancy. These missed their lab check: half of 16 in HSE06 were 0.12 to 2.3 eV where the measured activation energy is under 0.09, so a high one doesn't show that the real capture is slow."], "members": [{"member": "(+6/+5)", "note": "+5 is never the stable charge. Its own record has further notes. In Se_O(+6), Se has left its site. In Se_O(+5), Se has left its site. HSE06's, DD-r²SCAN's, HISS's and r²SCAN's rest on an extended curve.", "HSE06": 0.06, "DD-r²SCAN": 0.01, "HISS": 0.05, "r²SCAN": 0.01}, {"member": "(+5/+4)", "note": "+5 is never the stable charge. Its own record has further notes. In Se_O(+5), Se has left its site. In Se_O(+4), Se has left its site. HSE06's and DD-r²SCAN's rest on an extended curve."}, {"member": "(+4/+3)", "note": "+3 is never the stable charge. Its own record has further notes. In Se_O(+4), Se has left its site. In Se_O(+3), Se has left its site. HSE06's, DD-r²SCAN's, HISS's and r²SCAN's rest on an extended curve."}, {"member": "(+2/+1)", "note": "+1 is never the stable charge. HSE06's, DD-r²SCAN's, HISS's and r²SCAN's rest on an extended curve.", "DD-r²SCAN": 0.06}, {"member": "(+1/0)", "note": "+1 is never the stable charge.", "HSE06": 0.0, "DD-r²SCAN": 0.02, "HISS": 0.02, "r²SCAN": 0.0}]}, {"quantity": "the classical barrier to capturing a hole, in eV, where the level is in the gap and the curves give one under 2.5", "methods_and_checks": ["DFT, in supercells of 120 to 224 sites, with the screened hybrid HSE06, r²SCAN with 1/ε∞ of exact exchange (DD-r²SCAN), the middle-range hybrid HISS and plain r²SCAN. Each has its own band edges and its own curves, along the line between the two charges' minima. A small v is a vacancy. These missed their lab check: half of 16 in HSE06 were 0.12 to 2.3 eV where the measured activation energy is under 0.09, so a high one doesn't show that the real capture is slow."], "members": [{"member": "(+6/+5)", "note": "+5 is never the stable charge. Its own record has further notes. In Se_O(+6), Se has left its site. In Se_O(+5), Se has left its site."}, {"member": "(+5/+4)", "note": "+5 is never the stable charge. Its own record has further notes. In Se_O(+5), Se has left its site. In Se_O(+4), Se has left its site.", "DD-r²SCAN": 0.05, "HISS": 0.07}, {"member": "(+4/+3)", "note": "+3 is never the stable charge. Its own record has further notes. In Se_O(+4), Se has left its site. In Se_O(+3), Se has left its site.", "HSE06": 0.0, "DD-r²SCAN": 0.01, "HISS": 0.01, "r²SCAN": 0.08}, {"member": "(+2/+1)", "note": "+1 is never the stable charge.", "HSE06": 0.01, "DD-r²SCAN": 0.05, "HISS": 0.04, "r²SCAN": 0.04}, {"member": "(+1/0)", "note": "+1 is never the stable charge. HSE06's, DD-r²SCAN's, HISS's and r²SCAN's rest on an extended curve.", "r²SCAN": 0.0}]}]}